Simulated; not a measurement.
{"formula": "ErPdGa", "space_group": "Pnma", "property": "Bader charges", "method": {"name": "r²SCAN, with Bader's analysis of the density", "program": "our DFT code", "known_error": "In our tests on ten compounds of lanthanides with 4f in the core, our DFT code's charge on the lanthanide was 0.03 to 0.08 e higher than VASP's, and no other element's differed by more."}, "notes": ["A Bader charge is not an oxidation state: in a salt it's usually smaller, and in an alloy it also counts how the atoms share the space.", "Our own script averages the atoms' charges, and gives any maximum of the density on a bond between two like atoms of a non-metal or metalloid to those atoms.", "Electrons between the atoms, as in an electride, count as an atom's unless the density has a maximum there.", "The remaining notes are on the crystal's structure and ground state.", "Er is calculated as trivalent, with its 4f electrons held in the core, so their moment and levels are left out. Its PAW file is pslibrary's, regenerated with an added f projector that was set by agreement with VASP."], "caution": "The crystal's structure or ground state is in some doubt; see the notes after the results.", "structure": {"cell": {"a": 6.841, "b": 4.418, "c": 7.55}, "sites": [["Er", "4c", 0.0155, 0.25, 0.2007], ["Pd", "4c", 0.2816, 0.25, 0.9054], ["Ga", "4c", 0.1795, 0.25, 0.577]], "relaxed_in": "r²SCAN", "starting_structure": "a calculated one from the Materials Project"}, "values": {"mean_charges_e": {"Er": 1.61, "Pd": -1.36, "Ga": -0.25}, "mean_basin_volumes_Å3": {"Er": 15.9, "Pd": 23.3, "Ga": 17.8}}, "ground_state": {"method": "r²SCAN", "program": "our DFT code", "energy_above_hull_meV_per_atom": 0, "magnetic_order_without_4f_moments": "none"}, "notes_on_the_results": {"notes": ["The remaining notes are on the crystal's structure and ground state.", "Learned potentials relaxed some other structures of this formula and put them higher, and DFT didn't calculate them, so one may still be lower."]}, "run_times": {"this_property": ["Our DFT code, r²SCAN single point with Bader charges (12 atoms, 400 k-points): 18 s on 16 vCPUs (AMD EPYC)."]}}